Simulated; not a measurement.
{"formula": "CuVO3F", "space_group": "P-1", "property": "refractive index and optical absorption", "method": {"name": "r²SCAN by independent particles, moved to HSE06's gap, without excitons, local fields, phonons or spin–orbit coupling", "program": "dft", "known_error": "We have no test on magnets, and in our tests on 54 other crystals with direct gaps over 1.2 eV, it missed the refractive index measured below the gap by 3% on average."}, "notes": ["The onsets share the error of HSE06's gap. In our tests on nine magnetic oxides of copper, HSE06's gap was always wider than the measured one, by 1.4 eV on average.", "Coordinates of k are in the reciprocal axes of the conventional cell.", "The remaining notes are on the crystal's structure and ground state.", "r²SCAN can choose the wrong magnetic order, or give one to a crystal that really has none."], "caution": "Some of these results are doubtful; see the notes after them.", "structure": {"cell": {"a": 3.514, "b": 6.377, "c": 6.368, "alpha": 67.47, "beta": 87.75, "gamma": 83.04}, "sites": [["Cu", "2i", 0.2161, 0.3448, 0.2054], ["V", "2i", 0.2419, 0.1676, 0.7871], ["O", "2i", 0.1869, 0.3941, 0.887], ["O", "2i", 0.2224, 0.3075, 0.513], ["O", "2i", 0.2527, 0.9157, 0.1448], ["F", "2i", 0.312, 0.8576, 0.7415]], "relaxed_in": "r²SCAN", "starting_structure": "a calculated one from the Open Quantum Materials Database"}, "values": {"refractive_index_at_long_wavelengths": 2.25, "electronic_permittivity": 5.08, "refractive_index_at_589_nm": 2.36, "refractive_index_at_589_nm_by_polarisation": {"at 33° from b": 2.14, "at 33° from a": 2.38, "at 5° from c": 2.53}, "birefringence_at_long_wavelengths": 0.344, "birefringence_at_589_nm": 0.382, "abbe_number": 16, "onset_of_direct_absorption_at_1_per_μm_eV": 3.65, "onset_above_band_gap_eV": 0.24, "onset_of_direct_absorption_at_10_per_μm_eV": 3.87, "direct_absorption_at_589_nm_per_μm": 0, "efficiency_of_an_ideal_solar_cell_0.5_μm_thick_by_direct_absorption_percent": 0.6}, "ground_state": {"method": "r²SCAN", "program": "dft", "energy_above_hull_meV_per_atom": 0, "magnetic_order": "antiferromagnetic"}, "notes_on_the_results": {"notes": ["Every transition is moved up by 2.18 eV, which makes the least direct gap 3.65 eV, as in HSE06. The band gap in HSE06 is 3.41 eV, and without phonons nothing is absorbed between the two.", "The transition across r²SCAN's least direct gap, at a point near k = (0.13, 0.18, −0.13), is weak: its Kane energy 2|p|²/m is 0.07 eV, as a mean over polarisations. No transition at that point up to 3.0 eV higher has a mean Kane energy of 1 eV.", "Some polarisation reaches 1 per μm at 3.65 eV, and at 3.74 eV all of them do, a spread of 0.08 eV. The first polarisation lies at 7° from b and the last at 32° from c, 87° apart.", "Up to 11 eV, the mean ε₂, smoothed, has 5 peaks, of which the lowest in energy and the most prominent are 2.9 at 4.1 eV, 7.3 at 5.2 eV, 6.7 at 6.0 eV and 4.9 at 7.5 eV.", "The shift exceeds the gap that it corrects, so the strength of the absorption near the edge is uncertain. Where that absorption is strong, the index is uncertain too, even at long wavelengths. In a magnet one shift for all transitions is crude, and those within an ion's own shell, which colour many such crystals, are missing.", "The remaining notes are on the crystal's structure and ground state.", "Without a U, the gap in r²SCAN of a compound with moments on an open d shell can be several times too narrow."]}, "run_times": {"this_property": ["HSE06 single point with band energies (12 atoms, 54 k-points, bands at 12 k-points, spin-polarised): 51 s on 16 vCPUs (AMD EPYC).", "r²SCAN single point with independent-particle optics, 2 runs (12 atoms, 324 k-points, spin-polarised): 2.1 min (1 k-point for the optics, 26 empty bands) and 12 min (42 empty bands) on 16 vCPUs (AMD EPYC).", "Together these used 4.0 vCPU-hours."]}}